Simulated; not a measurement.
{"formula": "Mo13O33", "space_group": "P1", "property": "electric field gradients and quadrupole couplings", "method": {"name": "r²SCAN+U (U = 2.7 eV on Mo)", "program": "dft", "known_error": "In our tests on 74 crystals, none a known magnet or with a U, 83 quadrupole couplings lay typically 10% from the measured ones, but small ones can be far off, and in four salts with nearly degenerate d orbitals Fe's Mössbauer splittings were mostly 1.6 to 3 times too large."}, "notes": ["The gradients are for atoms at rest. Vzz is the tensor's principal value of largest size. A coupling is the size of eQVzz/h, for the isotope's tabulated quadrupole moment Q (Stone, IAEA, INDC(NDS)-0833, 2021). A site's number counts its element's sites in the structure's order.", "The gradients are those of the magnetic state, whose order, uneven filling of the orbitals or slight distortion can give a site a gradient or an asymmetry that the structure's symmetry forbids. Where it makes a site's atoms differ, the largest is given. An NQR line leaves out the hyperfine field of that order, which would split it.", "The remaining notes are on the crystal's structure and ground state.", "The gap in r²SCAN+U may be too narrow, but a U on Mo or W can also open a gap in a crystal that is really a metal.", "r²SCAN+U can choose the wrong magnetic order, or give one to a crystal that really has none.", "With a U, an order of the d orbitals can distort a crystal far more than it really does."], "caution": "Some of these results are doubtful; see the notes after them.", "structure": {"cell": {"a": 7.609, "b": 12.477, "c": 15.775, "alpha": 84.64, "beta": 111.19, "gamma": 117.24}, "sites": [["Mo", "1a", 0, 0, 0], ["Mo", "1a", 0.049, 0.1555, 0.5811], ["Mo", "1a", 0.0777, 0.7705, 0.6694], ["Mo", "1a", 0.1035, 0.8972, 0.239], ["Mo", "1a", 0.1956, 0.6756, 0.9153], ["Mo", "1a", 0.2164, 0.4311, 0.8548], ["Mo", "1a", 0.23, 0.8201, 0.4887], ["Mo", "1a", 0.3141, 0.5885, 0.1566], ["Mo", "1a", 0.3166, 0.332, 0.0934], ["Mo", "1a", 0.3909, 0.0976, 0.76], ["Mo", "1a", 0.4196, 0.4919, 0.3953], ["Mo", "1a", 0.4383, 0.2461, 0.336], ["Mo", "1a", 0.4419, 0.4628, 0.6248], ["Mo", "1a", 0.5261, 0.0214, 0.0138], ["Mo", "1a", 0.5421, 0.1481, 0.5799], ["Mo", "1a", 0.5741, 0.7699, 0.6684], ["Mo", "1a", 0.6292, 0.9211, 0.2492], ["Mo", "1a", 0.6898, 0.6699, 0.9131], ["Mo", "1a", 0.7191, 0.432, 0.854], ["Mo", "1a", 0.7397, 0.8278, 0.494], ["Mo", "1a", 0.7893, 0.5686, 0.1516], ["Mo", "1a", 0.8395, 0.3496, 0.0969], ["Mo", "1a", 0.8887, 0.0964, 0.7578], ["Mo", "1a", 0.9155, 0.4893, 0.3951], ["Mo", "1a", 0.9391, 0.4615, 0.6248], ["Mo", "1a", 0.9432, 0.252, 0.3356], ["O", "1a", 0.0087, 0.4792, 0.8617], ["O", "1a", 0.0139, 0.2109, 0.4739], ["O", "1a", 0.0201, 0.5331, 0.1433], ["O", "1a", 0.0603, 0.9529, 0.1278], ["O", "1a", 0.0605, 0.6385, 0.4425], ["O", "1a", 0.0651, 0.2836, 0.8035], ["O", "1a", 0.1196, 0.7156, 0.7769], ["O", "1a", 0.1239, 0.3789, 0.104], ["O", "1a", 0.1244, 0.44, 0.3888], ["O", "1a", 0.128, 0.1188, 0.7206], ["O", "1a", 0.1658, 0.4954, 0.7247], ["O", "1a", 0.1738, 0.8585, 0.3732], ["O", "1a", 0.176, 0.181, 0.0507], ["O", "1a", 0.229, 0.9356, 0.709], ["O", "1a", 0.2308, 0.334, 0.6422], ["O", "1a", 0.2401, 0.2964, 0.3518], ["O", "1a", 0.2427, 0.62, 0.0345], ["O", "1a", 0.2624, 0.0012, 0.9966], ["O", "1a", 0.2794, 0.391, 0.9761], ["O", "1a", 0.2984, 0.0948, 0.3012], ["O", "1a", 0.3014, 0.7731, 0.6324], ["O", "1a", 0.3317, 0.1542, 0.6148], ["O", "1a", 0.3365, 0.8266, 0.9514], ["O", "1a", 0.3546, 0.5295, 0.2734], ["O", "1a", 0.3728, 0.9143, 0.2568], ["O", "1a", 0.3907, 0.3007, 0.2156], ["O", "1a", 0.3921, 0.6249, 0.8974], ["O", "1a", 0.3954, 0.5907, 0.6078], ["O", "1a", 0.3985, 0.9946, 0.5385], ["O", "1a", 0.4533, 0.069, 0.873], ["O", "1a", 0.455, 0.7395, 0.199], ["O", "1a", 0.467, 0.4277, 0.5251], ["O", "1a", 0.4967, 0.8064, 0.5262], ["O", "1a", 0.5047, 0.5389, 0.1447], ["O", "1a", 0.51, 0.4833, 0.861], ["O", "1a", 0.5131, 0.2107, 0.4737], ["O", "1a", 0.5631, 0.6394, 0.4454], ["O", "1a", 0.5644, 0.2848, 0.802], ["O", "1a", 0.575, 0.9677, 0.1305], ["O", "1a", 0.6129, 0.3886, 0.106], ["O", "1a", 0.6215, 0.7154, 0.776], ["O", "1a", 0.6247, 0.4429, 0.3882], ["O", "1a", 0.6256, 0.1155, 0.7224], ["O", "1a", 0.6698, 0.4979, 0.724], ["O", "1a", 0.6729, 0.1819, 0.0527], ["O", "1a", 0.6824, 0.863, 0.3807], ["O", "1a", 0.727, 0.3321, 0.6405], ["O", "1a", 0.7292, 0.9356, 0.7061], ["O", "1a", 0.7367, 0.0049, 0.9962], ["O", "1a", 0.7375, 0.2968, 0.3526], ["O", "1a", 0.7406, 0.6167, 0.0341], ["O", "1a", 0.7804, 0.3946, 0.9761], ["O", "1a", 0.7999, 0.7727, 0.6293], ["O", "1a", 0.8006, 0.0967, 0.3014], ["O", "1a", 0.8192, 0.1544, 0.6167], ["O", "1a", 0.8298, 0.8245, 0.9489], ["O", "1a", 0.8512, 0.5261, 0.2712], ["O", "1a", 0.8848, 0.9133, 0.257], ["O", "1a", 0.893, 0.3053, 0.2168], ["O", "1a", 0.8963, 0.6258, 0.8971], ["O", "1a", 0.8966, 0.9908, 0.5432], ["O", "1a", 0.8977, 0.5911, 0.6079], ["O", "1a", 0.948, 0.06, 0.8701], ["O", "1a", 0.9563, 0.7391, 0.1994], ["O", "1a", 0.9662, 0.4272, 0.5253], ["O", "1a", 0.9999, 0.8081, 0.5264]], "relaxed_in": "r²SCAN+U (U = 2.7 eV on Mo)", "starting_structure": "a calculated one from the Materials Project"}, "values": {"sites": {"Mo1": {"Vzz_1e21_V_per_m2": -9.66, "asymmetry": 0.17, "isotope": "95Mo", "quadrupole_coupling_size_MHz": 5.14, "highest_NQR_line_MHz": 1.53}, "Mo2": {"Vzz_1e21_V_per_m2": -8.25, "asymmetry": 0.5, "isotope": "95Mo", "quadrupole_coupling_size_MHz": 4.39, "highest_NQR_line_MHz": 1.26}, "Mo3": {"Vzz_1e21_V_per_m2": 11.2, "asymmetry": 0.11, "isotope": "95Mo", "quadrupole_coupling_size_MHz": 5.97, "highest_NQR_line_MHz": 1.79}, "Mo4": {"Vzz_1e21_V_per_m2": 14.2, "asymmetry": 0.87, "isotope": "95Mo", "quadrupole_coupling_size_MHz": 7.54, "highest_NQR_line_MHz": 2.04}, "Mo5": {"Vzz_1e21_V_per_m2": 9.77, "asymmetry": 0.21, "isotope": "95Mo", "quadrupole_coupling_size_MHz": 5.2, "highest_NQR_line_MHz": 1.55}, "Mo6": {"Vzz_1e21_V_per_m2": 10.6, "asymmetry": 0.18, "isotope": "95Mo", "quadrupole_coupling_size_MHz": 5.65, "highest_NQR_line_MHz": 1.69}, "Mo7": {"Vzz_1e21_V_per_m2": -6.22, "asymmetry": 0.15, "isotope": "95Mo", "quadrupole_coupling_size_MHz": 3.31, "highest_NQR_line_MHz": 0.988}, "Mo8": {"Vzz_1e21_V_per_m2": 16.0, "asymmetry": 0.87, "isotope": "95Mo", "quadrupole_coupling_size_MHz": 8.52, "highest_NQR_line_MHz": 2.3}, "Mo9": {"Vzz_1e21_V_per_m2": 14.8, "asymmetry": 0.82, "isotope": "95Mo", "quadrupole_coupling_size_MHz": 7.88, "highest_NQR_line_MHz": 2.14}, "Mo10": {"Vzz_1e21_V_per_m2": 12.8, "asymmetry": 0.31, "isotope": "95Mo", "quadrupole_coupling_size_MHz": 6.83, "highest_NQR_line_MHz": 2.01}, "Mo11": {"Vzz_1e21_V_per_m2": 11.4, "asymmetry": 0.23, "isotope": "95Mo", "quadrupole_coupling_size_MHz": 6.08, "highest_NQR_line_MHz": 1.81}, "Mo12": {"Vzz_1e21_V_per_m2": 9.83, "asymmetry": 0.19, "isotope": "95Mo", "quadrupole_coupling_size_MHz": 5.23, "highest_NQR_line_MHz": 1.56}, "Mo13": {"Vzz_1e21_V_per_m2": 5.17, "asymmetry": 0.26, "isotope": "95Mo", "quadrupole_coupling_size_MHz": 2.75, "highest_NQR_line_MHz": 0.814}, "Mo14": {"Vzz_1e21_V_per_m2": -23.0, "asymmetry": 0.03, "isotope": "95Mo", "quadrupole_coupling_size_MHz": 12.2, "highest_NQR_line_MHz": 3.67}, "Mo15": {"Vzz_1e21_V_per_m2": 2.31, "asymmetry": 0.22, "isotope": "95Mo", "quadrupole_coupling_size_MHz": 1.23, "highest_NQR_line_MHz": 0.365}, "Mo16": {"Vzz_1e21_V_per_m2": 10.2, "asymmetry": 0.23, "isotope": "95Mo", "quadrupole_coupling_size_MHz": 5.41, "highest_NQR_line_MHz": 1.61}, "Mo17": {"Vzz_1e21_V_per_m2": 4.64, "asymmetry": 0.89, "isotope": "95Mo", "quadrupole_coupling_size_MHz": 2.47, "highest_NQR_line_MHz": 0.664}, "Mo18": {"Vzz_1e21_V_per_m2": 5.75, "asymmetry": 0.27, "isotope": "95Mo", "quadrupole_coupling_size_MHz": 3.06, "highest_NQR_line_MHz": 0.904}, "Mo19": {"Vzz_1e21_V_per_m2": 10.4, "asymmetry": 0.38, "isotope": "95Mo", "quadrupole_coupling_size_MHz": 5.51, "highest_NQR_line_MHz": 1.61}, "Mo20": {"Vzz_1e21_V_per_m2": 5.33, "asymmetry": 0.03, "isotope": "95Mo", "quadrupole_coupling_size_MHz": 2.83, "highest_NQR_line_MHz": 0.85}, "Mo21": {"Vzz_1e21_V_per_m2": -7.78, "asymmetry": 0.3, "isotope": "95Mo", "quadrupole_coupling_size_MHz": 4.14, "highest_NQR_line_MHz": 1.22}, "Mo22": {"Vzz_1e21_V_per_m2": 6.47, "asymmetry": 0.53, "isotope": "95Mo", "quadrupole_coupling_size_MHz": 3.44, "highest_NQR_line_MHz": 0.984}, "Mo23": {"Vzz_1e21_V_per_m2": 11.1, "asymmetry": 0.19, "isotope": "95Mo", "quadrupole_coupling_size_MHz": 5.93, "highest_NQR_line_MHz": 1.76}, "Mo24": {"Vzz_1e21_V_per_m2": 9.72, "asymmetry": 0.26, "isotope": "95Mo", "quadrupole_coupling_size_MHz": 5.17, "highest_NQR_line_MHz": 1.53}, "Mo25": {"Vzz_1e21_V_per_m2": 6.36, "asymmetry": 0.14, "isotope": "95Mo", "quadrupole_coupling_size_MHz": 3.38, "highest_NQR_line_MHz": 1.01}, "Mo26": {"Vzz_1e21_V_per_m2": 7.12, "asymmetry": 0.34, "isotope": "95Mo", "quadrupole_coupling_size_MHz": 3.79, "highest_NQR_line_MHz": 1.11}, "O1": {"Vzz_1e21_V_per_m2": 6.26, "asymmetry": 0.94, "Vzz_axis": "along a", "isotope": "17O", "quadrupole_coupling_size_MHz": 3.88, "highest_NQR_line_MHz": 1.04}, "O2": {"Vzz_1e21_V_per_m2": -2.78, "asymmetry": 0.41, "Vzz_axis": "at 75° to its shortest bond (to Mo)", "isotope": "17O", "quadrupole_coupling_size_MHz": 1.72, "highest_NQR_line_MHz": 0.5}, "O3": {"Vzz_1e21_V_per_m2": -6.07, "asymmetry": 0.84, "Vzz_axis": "at 90° to its shortest bond (to Mo)", "isotope": "17O", "quadrupole_coupling_size_MHz": 3.76, "highest_NQR_line_MHz": 1.02}, "O4": {"Vzz_1e21_V_per_m2": 2.62, "asymmetry": 0.32, "Vzz_axis": "towards a neighbouring Mo", "isotope": "17O", "quadrupole_coupling_size_MHz": 1.62, "highest_NQR_line_MHz": 0.478}, "O5": {"Vzz_1e21_V_per_m2": -1.62, "asymmetry": 0.45, "Vzz_axis": "at 79° to its shortest bond (to Mo)", "isotope": "17O", "quadrupole_coupling_size_MHz": 1.0, "highest_NQR_line_MHz": 0.29}, "O6": {"Vzz_1e21_V_per_m2": -2.26, "asymmetry": 0.26, "Vzz_axis": "at 78° to its shortest bond (to Mo)", "isotope": "17O", "quadrupole_coupling_size_MHz": 1.4, "highest_NQR_line_MHz": 0.413}, "O7": {"Vzz_1e21_V_per_m2": -2.17, "asymmetry": 0.47, "Vzz_axis": "at 78° to its shortest bond (to Mo)", "isotope": "17O", "quadrupole_coupling_size_MHz": 1.34, "highest_NQR_line_MHz": 0.388}, "O8": {"Vzz_1e21_V_per_m2": 5.78, "asymmetry": 0.55, "Vzz_axis": "along a (towards a neighbouring Mo)", "isotope": "17O", "quadrupole_coupling_size_MHz": 3.58, "highest_NQR_line_MHz": 1.02}, "O9": {"Vzz_1e21_V_per_m2": -6.41, "asymmetry": 0.9, "Vzz_axis": "at 88° to its shortest bond (to Mo)", "isotope": "17O", "quadrupole_coupling_size_MHz": 3.97, "highest_NQR_line_MHz": 1.07}, "O10": {"Vzz_1e21_V_per_m2": -7.16, "asymmetry": 0.78, "Vzz_axis": "at 88° to its shortest bond (to Mo)", "isotope": "17O", "quadrupole_coupling_size_MHz": 4.43, "highest_NQR_line_MHz": 1.22}, "O11": {"Vzz_1e21_V_per_m2": 4.09, "asymmetry": 0.11, "Vzz_axis": "at 19° to its shortest bond (to Mo)", "isotope": "17O", "quadrupole_coupling_size_MHz": 2.53, "highest_NQR_line_MHz": 0.757}, "O12": {"Vzz_1e21_V_per_m2": -3.19, "asymmetry": 0.32, "Vzz_axis": "at 83° to its shortest bond (to Mo)", "isotope": "17O", "quadrupole_coupling_size_MHz": 1.98, "highest_NQR_line_MHz": 0.581}, "O13": {"Vzz_1e21_V_per_m2": -2.71, "asymmetry": 0.79, "Vzz_axis": "at 90° to its shortest bond (to Mo)", "isotope": "17O", "quadrupole_coupling_size_MHz": 1.68, "highest_NQR_line_MHz": 0.459}, "O14": {"Vzz_1e21_V_per_m2": 5.19, "asymmetry": 0.77, "Vzz_axis": "towards a neighbouring Mo", "isotope": "17O", "quadrupole_coupling_size_MHz": 3.21, "highest_NQR_line_MHz": 0.882}, "O15": {"Vzz_1e21_V_per_m2": 3.96, "asymmetry": 0.15, "Vzz_axis": "at 20° to its shortest bond (to Mo)", "isotope": "17O", "quadrupole_coupling_size_MHz": 2.45, "highest_NQR_line_MHz": 0.732}, "O16": {"Vzz_1e21_V_per_m2": -6.17, "asymmetry": 0.95, "Vzz_axis": "at 89° to its shortest bond (to Mo)", "isotope": "17O", "quadrupole_coupling_size_MHz": 3.82, "highest_NQR_line_MHz": 1.02}, "O17": {"Vzz_1e21_V_per_m2": 4.16, "asymmetry": 0.04, "Vzz_axis": "towards a neighbouring Mo", "isotope": "17O", "quadrupole_coupling_size_MHz": 2.58, "highest_NQR_line_MHz": 0.773}, "O18": {"Vzz_1e21_V_per_m2": 3.52, "asymmetry": 0.97, "Vzz_axis": "at 28° to its shortest bond (to Mo)", "isotope": "17O", "quadrupole_coupling_size_MHz": 2.18, "highest_NQR_line_MHz": 0.579}, "O19": {"Vzz_1e21_V_per_m2": 3.94, "asymmetry": 0.26, "Vzz_axis": "towards a neighbouring Mo", "isotope": "17O", "quadrupole_coupling_size_MHz": 2.44, "highest_NQR_line_MHz": 0.722}, "O20": {"Vzz_1e21_V_per_m2": 0.6, "asymmetry": 0.77, "Vzz_axis": "along a", "isotope": "17O", "quadrupole_coupling_size_MHz": 0.373, "highest_NQR_line_MHz": 0.103}, "O21": {"Vzz_1e21_V_per_m2": -7.02, "asymmetry": 0.87, "Vzz_axis": "at 88° to its shortest bond (to Mo)", "isotope": "17O", "quadrupole_coupling_size_MHz": 4.34, "highest_NQR_line_MHz": 1.17}, "O22": {"Vzz_1e21_V_per_m2": 5.97, "asymmetry": 0.7, "Vzz_axis": "along a", "isotope": "17O", "quadrupole_coupling_size_MHz": 3.7, "highest_NQR_line_MHz": 1.03}, "O23": {"Vzz_1e21_V_per_m2": -0.47, "asymmetry": 0.92, "Vzz_axis": "at 24° to its shortest bond (to Mo)", "isotope": "17O", "quadrupole_coupling_size_MHz": 0.291, "highest_NQR_line_MHz": 0.078}, "O24": {"Vzz_1e21_V_per_m2": 3.87, "asymmetry": 0.24, "Vzz_axis": "towards a neighbouring Mo", "isotope": "17O", "quadrupole_coupling_size_MHz": 2.39, "highest_NQR_line_MHz": 0.71}, "O25": {"Vzz_1e21_V_per_m2": 4.01, "asymmetry": 0.29, "Vzz_axis": "towards a neighbouring Mo", "isotope": "17O", "quadrupole_coupling_size_MHz": 2.48, "highest_NQR_line_MHz": 0.732}, "O26": {"Vzz_1e21_V_per_m2": 4.27, "asymmetry": 0.06, "Vzz_axis": "towards a neighbouring Mo", "isotope": "17O", "quadrupole_coupling_size_MHz": 2.65, "highest_NQR_line_MHz": 0.793}, "O27": {"Vzz_1e21_V_per_m2": -6.17, "asymmetry": 0.93, "Vzz_axis": "at 88° to its shortest bond (to Mo)", "isotope": "17O", "quadrupole_coupling_size_MHz": 3.82, "highest_NQR_line_MHz": 1.02}, "O28": {"Vzz_1e21_V_per_m2": 3.88, "asymmetry": 0.15, "Vzz_axis": "at 20° to its shortest bond (to Mo)", "isotope": "17O", "quadrupole_coupling_size_MHz": 2.4, "highest_NQR_line_MHz": 0.717}, "O29": {"Vzz_1e21_V_per_m2": 2.19, "asymmetry": 0.77, "Vzz_axis": "towards a neighbouring Mo", "isotope": "17O", "quadrupole_coupling_size_MHz": 1.36, "highest_NQR_line_MHz": 0.373}, "O30": {"Vzz_1e21_V_per_m2": -1.2, "asymmetry": 0.23, "Vzz_axis": "at 70° to its shortest bond (to Mo)", "isotope": "17O", "quadrupole_coupling_size_MHz": 0.742, "highest_NQR_line_MHz": 0.22}, "O31": {"Vzz_1e21_V_per_m2": 2.82, "asymmetry": 0.97, "isotope": "17O", "quadrupole_coupling_size_MHz": 1.75, "highest_NQR_line_MHz": 0.464}, "O32": {"Vzz_1e21_V_per_m2": 4.04, "asymmetry": 0.16, "Vzz_axis": "along c", "isotope": "17O", "quadrupole_coupling_size_MHz": 2.5, "highest_NQR_line_MHz": 0.746}, "O33": {"Vzz_1e21_V_per_m2": -6.33, "asymmetry": 0.88, "Vzz_axis": "at 89° to its shortest bond (to Mo)", "isotope": "17O", "quadrupole_coupling_size_MHz": 3.92, "highest_NQR_line_MHz": 1.06}, "O34": {"Vzz_1e21_V_per_m2": 6.01, "asymmetry": 0.67, "Vzz_axis": "along a (towards a neighbouring Mo)", "isotope": "17O", "quadrupole_coupling_size_MHz": 3.72, "highest_NQR_line_MHz": 1.04}, "O35": {"Vzz_1e21_V_per_m2": -6.08, "asymmetry": 0.95, "Vzz_axis": "at 88° to its shortest bond (to Mo)", "isotope": "17O", "quadrupole_coupling_size_MHz": 3.76, "highest_NQR_line_MHz": 1.0}, "O36": {"Vzz_1e21_V_per_m2": -4.27, "asymmetry": 0.15, "Vzz_axis": "at 81° to its shortest bond (to Mo)", "isotope": "17O", "quadrupole_coupling_size_MHz": 2.65, "highest_NQR_line_MHz": 0.79}, "O37": {"Vzz_1e21_V_per_m2": -2.09, "asymmetry": 0.3, "Vzz_axis": "at 79° to its shortest bond (to Mo)", "isotope": "17O", "quadrupole_coupling_size_MHz": 1.29, "highest_NQR_line_MHz": 0.381}, "O38": {"Vzz_1e21_V_per_m2": -2.38, "asymmetry": 0.23, "Vzz_axis": "at 79° to its shortest bond (to Mo)", "isotope": "17O", "quadrupole_coupling_size_MHz": 1.47, "highest_NQR_line_MHz": 0.437}, "O39": {"Vzz_1e21_V_per_m2": 3.89, "asymmetry": 0.24, "Vzz_axis": "towards a neighbouring Mo", "isotope": "17O", "quadrupole_coupling_size_MHz": 2.41, "highest_NQR_line_MHz": 0.715}, "O40": {"Vzz_1e21_V_per_m2": -5.94, "asymmetry": 0.71, "Vzz_axis": "at 90° to its shortest bond (to Mo)", "isotope": "17O", "quadrupole_coupling_size_MHz": 3.68, "highest_NQR_line_MHz": 1.02}, "O41": {"Vzz_1e21_V_per_m2": -2.09, "asymmetry": 0.49, "Vzz_axis": "at 77° to its shortest bond (to Mo)", "isotope": "17O", "quadrupole_coupling_size_MHz": 1.29, "highest_NQR_line_MHz": 0.372}, "O42": {"Vzz_1e21_V_per_m2": 6.23, "asymmetry": 0.95, "Vzz_axis": "along a", "isotope": "17O", "quadrupole_coupling_size_MHz": 3.86, "highest_NQR_line_MHz": 1.03}, "O43": {"Vzz_1e21_V_per_m2": -7.51, "asymmetry": 0.66, "Vzz_axis": "at 88° to its shortest bond (to Mo)", "isotope": "17O", "quadrupole_coupling_size_MHz": 4.65, "highest_NQR_line_MHz": 1.3}, "O44": {"Vzz_1e21_V_per_m2": 3.96, "asymmetry": 0.14, "Vzz_axis": "at 19° to its shortest bond (to Mo)", "isotope": "17O", "quadrupole_coupling_size_MHz": 2.45, "highest_NQR_line_MHz": 0.732}, "O45": {"Vzz_1e21_V_per_m2": -4.42, "asymmetry": 0.89, "Vzz_axis": "along a", "isotope": "17O", "quadrupole_coupling_size_MHz": 2.74, "highest_NQR_line_MHz": 0.737}, "O46": {"Vzz_1e21_V_per_m2": -0.88, "asymmetry": 0.36, "Vzz_axis": "at 64° to its shortest bond (to Mo)", "isotope": "17O", "quadrupole_coupling_size_MHz": 0.547, "highest_NQR_line_MHz": 0.16}, "O47": {"Vzz_1e21_V_per_m2": 3.84, "asymmetry": 0.14, "Vzz_axis": "at 20° to its shortest bond (to Mo)", "isotope": "17O", "quadrupole_coupling_size_MHz": 2.38, "highest_NQR_line_MHz": 0.71}, "O48": {"Vzz_1e21_V_per_m2": 5.18, "asymmetry": 0.77, "Vzz_axis": "towards a neighbouring Mo", "isotope": "17O", "quadrupole_coupling_size_MHz": 3.21, "highest_NQR_line_MHz": 0.882}, "O49": {"Vzz_1e21_V_per_m2": 3.46, "asymmetry": 0.91, "Vzz_axis": "at 28° to its shortest bond (to Mo)", "isotope": "17O", "quadrupole_coupling_size_MHz": 2.14, "highest_NQR_line_MHz": 0.576}, "O50": {"Vzz_1e21_V_per_m2": -6.24, "asymmetry": 0.93, "Vzz_axis": "at 88° to its shortest bond (to Mo)", "isotope": "17O", "quadrupole_coupling_size_MHz": 3.86, "highest_NQR_line_MHz": 1.03}, "O51": {"Vzz_1e21_V_per_m2": 3.14, "asymmetry": 0.52, "Vzz_axis": "towards a neighbouring Mo", "isotope": "17O", "quadrupole_coupling_size_MHz": 1.95, "highest_NQR_line_MHz": 0.557}, "O52": {"Vzz_1e21_V_per_m2": 3.22, "asymmetry": 0.54, "Vzz_axis": "towards a neighbouring Mo", "isotope": "17O", "quadrupole_coupling_size_MHz": 1.99, "highest_NQR_line_MHz": 0.568}, "O53": {"Vzz_1e21_V_per_m2": -6.05, "asymmetry": 0.96, "Vzz_axis": "at 87° to its shortest bond (to Mo)", "isotope": "17O", "quadrupole_coupling_size_MHz": 3.74, "highest_NQR_line_MHz": 0.996}, "O54": {"Vzz_1e21_V_per_m2": -1.47, "asymmetry": 0.24, "Vzz_axis": "at 78° to its shortest bond (to Mo)", "isotope": "17O", "quadrupole_coupling_size_MHz": 0.912, "highest_NQR_line_MHz": 0.27}, "O55": {"Vzz_1e21_V_per_m2": 6.06, "asymmetry": 0.82, "Vzz_axis": "along a", "isotope": "17O", "quadrupole_coupling_size_MHz": 3.75, "highest_NQR_line_MHz": 1.02}, "O56": {"Vzz_1e21_V_per_m2": -0.83, "asymmetry": 0.44, "Vzz_axis": "at 69° to its shortest bond (to Mo)", "isotope": "17O", "quadrupole_coupling_size_MHz": 0.511, "highest_NQR_line_MHz": 0.148}, "O57": {"Vzz_1e21_V_per_m2": 2.94, "asymmetry": 0.58, "Vzz_axis": "towards a neighbouring Mo", "isotope": "17O", "quadrupole_coupling_size_MHz": 1.82, "highest_NQR_line_MHz": 0.517}, "O58": {"Vzz_1e21_V_per_m2": 4.01, "asymmetry": 0.26, "Vzz_axis": "towards a neighbouring Mo", "isotope": "17O", "quadrupole_coupling_size_MHz": 2.48, "highest_NQR_line_MHz": 0.735}, "O59": {"Vzz_1e21_V_per_m2": 3.32, "asymmetry": 0.44, "Vzz_axis": "towards a neighbouring Mo", "isotope": "17O", "quadrupole_coupling_size_MHz": 2.05, "highest_NQR_line_MHz": 0.595}, "O60": {"Vzz_1e21_V_per_m2": -6.39, "asymmetry": 0.89, "Vzz_axis": "at 89° to its shortest bond (to Mo)", "isotope": "17O", "quadrupole_coupling_size_MHz": 3.96, "highest_NQR_line_MHz": 1.06}, "O61": {"Vzz_1e21_V_per_m2": 5.02, "asymmetry": 0.46, "Vzz_axis": "towards a neighbouring Mo", "isotope": "17O", "quadrupole_coupling_size_MHz": 3.11, "highest_NQR_line_MHz": 0.898}, "O62": {"Vzz_1e21_V_per_m2": 3.92, "asymmetry": 0.14, "Vzz_axis": "at 20° to its shortest bond (to Mo)", "isotope": "17O", "quadrupole_coupling_size_MHz": 2.42, "highest_NQR_line_MHz": 0.725}, "O63": {"Vzz_1e21_V_per_m2": -1.3, "asymmetry": 0.32, "Vzz_axis": "at 78° to its shortest bond (to Mo)", "isotope": "17O", "quadrupole_coupling_size_MHz": 0.804, "highest_NQR_line_MHz": 0.237}, "O64": {"Vzz_1e21_V_per_m2": 4.74, "asymmetry": 0.02, "Vzz_axis": "towards a neighbouring Mo", "isotope": "17O", "quadrupole_coupling_size_MHz": 2.94, "highest_NQR_line_MHz": 0.881}, "O65": {"Vzz_1e21_V_per_m2": 4.13, "asymmetry": 0.16, "Vzz_axis": "along c", "isotope": "17O", "quadrupole_coupling_size_MHz": 2.55, "highest_NQR_line_MHz": 0.762}, "O66": {"Vzz_1e21_V_per_m2": -6.33, "asymmetry": 0.88, "Vzz_axis": "at 89° to its shortest bond (to Mo)", "isotope": "17O", "quadrupole_coupling_size_MHz": 3.92, "highest_NQR_line_MHz": 1.06}}}, "ground_state": {"method": "r²SCAN+U", "program": "dft", "energy_above_hull_meV_per_atom": 45, "magnetic_order": "ferrimagnetic", "kind_of_order_is_decided_in_this_method": false}, "notes_on_the_results": {"notes": ["By Löwdin's projections, O10's p orbital along the axis of Vzz holds 1.76 electrons, and the two across it 1.61 each on average; O21's p orbital along the axis of Vzz holds 1.77 electrons, and the two across it 1.61 each on average; O43's p orbital along the axis of Vzz holds 1.77 electrons, and the two across it 1.60 each on average. These counts move charge from anions to cations, so they compare only between sites with like neighbours, and to about 0.03 electron. In our tests an imbalance of under 0.2 electron followed the gradient poorly.", "Where the asymmetry is near 1, Vzz's sign and axis say little.", "The remaining notes are on the crystal's structure and ground state.", "The crystal's relaxation began in space group P1 with 46 atoms in the primitive cell, and didn't keep that symmetry.", "The magnetic order is undecided, since the runs disagree on how the lowest states rank.", "The electrons with a U may settle in several states, and this is the lowest that a search found in this cell.", "A U works against bonds between atoms of Mo or W, and favours moments in their place. In this crystal, atoms of Mo or W have moments, and their polyhedra share edges or faces. Not all such neighbours really bond. But if these do, their moments, their couplings and the gap may be false, and a form with shorter bonds may be more stable. An oxide may also seem much more stable than it is: of 36 with such moments, the U lowered the energy above the hull in 28, and by over 100 meV per atom in 11."]}, "run_times": {"this_property": ["r²SCAN+U single point with electric field gradients (92 atoms, 36 k-points, spin-polarised): 41 min on 16 vCPUs (Intel Xeon).", "r²SCAN+U single point (92 atoms, 36 k-points, spin-polarised): 14 min on 32 vCPUs (Intel Xeon).", "Together these used 18 vCPU-hours."]}}